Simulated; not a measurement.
{"series": "Guests put into the same voids of amorphous Ni₅₀Zr₅₀, in which only the guest changes", "guest": "Mg", "host": "amorphous Ni₅₀Zr₅₀", "what": "One extra Mg atom, put in turn into each cell's roomiest void and the roomiest that lies 4.5 Å or more from that, and the lowest way that was found out of the place in which it comes to rest. That can be the site of a host atom, which it has pushed away. These are single hops, often uphill or with neighbours moving too, and not a path across the film.", "method": "Plane-wave PAW DFT in our DFT code, in neutral cells at the host's own lattice, with a Gaussian smearing of 0.1 eV and no vibrational terms. r²SCAN relaxed the atoms to about 0.025 eV/Å, and ran climbing-image elastic bands to 0.06, at the one k-point (¼, ¼, ¼) and without the program's default test that a top has only one unstable direction. Its energies are single points with a search for lower electronic states, on a shifted 2×2×2 mesh, with a smooth cutoff centred on 510 eV, and are extrapolated to no smearing. PBEsol and RPBE have the same structures, scaled to the host's volume in that functional, with no relaxation or search of their own, so a very low barrier can come out negative. They start from r²SCAN's state, or for a foreign guest from V to Ni afresh, with a moment on it.", "search": "The learned potential PET-MAD-S 1.6 let the guest fall, up to six times, to any lower state that it found within 2 Å or behind a barrier under 0.3 eV. It then pulled it in up to 16 directions until it rested in a well 2 Å or more away, and relaxed up to six of those paths. r²SCAN ran up to four of the lowest. From r²SCAN's start, another learned potential then made bands to up to 32 points around the guest, and r²SCAN ran up to three of the lowest. Where r²SCAN met a lower start, both searches proposed again from there, for up to six rounds in all. r²SCAN's lowest band from the last start that moves the guest 1.8 Å or more is given, with any that ends in a well preferred. In 1 of the voids a like guest's result pointed to a much lower path or site, so its path, or its whole structure with this guest in its place, was tried too, with more rounds from any lower start. ", "definitions": "The solution energy is the cell's with the guest, less the host's and that of an atom of the guest's element. Where the host relaxed to a lower state once the guest was taken out, that state is the reference (host_settled_by_eV). The barrier is the path's top over its start, and the top over the element is the sum of those two. Any settling of the glass along the path counts in its top and end. An element's reference is its crystal, relaxed in each functional: hexagonal close-packed Mg. A rate is (kT/h) exp(−barrier/kT), with that prefactor assumed, for a guest that is already at the start. It ignores the hop back, and so is no rate of diffusion. Neighbours lie within 0.45 Å of the sum of the two covalent radii. Charges and volumes are Bader's, and are null where the program warned of unstable basins at or beside the guest, and for Be, whose charges proved erratic. Moments are Hirshfeld's, and in a host that is otherwise no magnet a small one on the cell alone may be an artefact. atoms_near lists those within 3.6 Å of the guest, by their x, y and z from it in Å. band is at the one k-point, and gives each image's distance of the guest from its start in Å, and its energy in eV. Of the other bands, an unfinished one was usually stopped as too high, so its top is no saddle, and one to no well ends under 0.05 eV below its top. band's_warnings are the program's own codes. estimated_change_at_a_relaxed_volume_eV comes from the pressures and the bulk modulus, and isn't included in any value.", "lab_check": "This missed its check. In 16 scored cases in glasses of metals alone, the main method's mean barrier was on average 48% from the measured activation energy of diffusion (Hahn et al., 1987; Dörner and Mehrer, 1991; Sharma et al., 1994; Faupel et al., 2003; Rigoni et al., 2024), and too low in all, where our mark was 20%. So these single hops' barriers and rates shouldn't be taken for those of long-range diffusion. Changes between guests in one glass were off by a mean of 0.18 eV, or 65% of their measured size, and 8 of the 8 over 0.3 eV had the right sign. Ag's mean barrier in CuZr was 32% over a doubtful measurement that we had set aside beforehand. No solution energy was checked.", "known_errors": "Sites differ, so in nitrides and carbides a case's mean solution energy has a standard error of about 0.24 eV (34% of its typical size), and its mean barrier one of 0.23 eV (18%). In other hosts those are 0.16 eV (26%) and 0.18 eV (16%). A missed path leaves a barrier too high, and a missed site leaves a solution energy too high and usually its barrier too low. A settling of the glass that no run exposed counts as binding, and leaves a solution energy too low. The later rounds of the search lowered the first round's top by over 0.1 eV in 161 of 791 voids. In 5% of hops the motion across the top is chiefly the host's, so the barrier of the guest's own step may differ. In 15 cases, a search twice as hard from another seed moved 90 solution energies by a mean of 0.24 eV (31% of their mean size): 22 down and 14 up by over 0.1 eV, and at worst by 2.0. It moved 88 barriers by a mean of 0.29 eV (22% of their mean size): 22 down and 24 up by over 0.1 eV, and at worst by 2.5. It moved those 15 cases' mean barriers by a mean of 0.16 eV (12% of their mean size). Going from the one k-point to the mesh moved 1309 barriers of voids and vacancies by a mean of 0.05 eV (5% of their mean size), and a 3×3×3 mesh then moved 16 voids' barriers by a mean of 0.02 eV (1% of their mean size). VASP's r²SCAN, on the same structures, differed from 23 barriers by a mean of 0.005 eV (0.5% of their mean size). The test of a top's order left 13 voids' barriers unchanged, 12 of them in metallic glasses. Three more, in trial cells of nitrides, gave no comparison, as the repeat found a lower start. No larger cell was tried.", "the_host": {"cells": "3 periodic cells with no surface, chosen from four or five for a low energy and no strong Bragg peak, though so small a cell can be partly ordered or demixed. Learned potentials quenched them from the melt (NEP89, under 1 GPa, at about 1, 20 and 30 K/ps). The learned PET-MAD-S 1.6 annealed each briefly and kept whichever of 380 or more local disturbances, swaps of unlike atoms among them, lowered it, and r²SCAN relaxed it to about zero stress. Such a glass can still settle further, and a deposited film can be more porous, less pure or crystalline.", "atoms_in_a_cell": {"Ni": 50, "Zr": 50}, "in_r²SCAN_without_spin": {"density_g_cm3": 7.52, "one_cell's_rough_bulk_modulus_GPa": 140, "states_at_the_Fermi_level_per_eV_and_atom": 0.84, "mean_Bader_charges_e": {"Ni": -1.28, "Zr": 1.28}}}, "over_the_voids": {"solution_energy_eV": {"count": 6, "mean": {"r²SCAN": 0.59, "PBEsol": 0.65, "RPBE": 0.6}, "r²SCAN's_range": [0.06, 1.09], "r²SCAN's_standard_error": 0.18, "methods'_agreement_beyond_0.05_eV": {"on_each_member's_sign": {"agree": 6, "disagree": 0}, "on_each_pair's_order": {"agree": 14, "disagree": 0, "too_close_to_tell": 1}}}, "barrier_eV": {"count": 6, "mean": {"r²SCAN": 1.11, "PBEsol": 1.03, "RPBE": 0.96}, "r²SCAN's_range": [0.68, 1.96], "r²SCAN's_standard_error": 0.21, "methods'_agreement_beyond_0.05_eV": {"on_each_member's_sign": {"agree": 6, "disagree": 0}, "on_each_pair's_order": {"agree": 13, "disagree": 1, "too_close_to_tell": 1}}}, "top_over_the_element_eV": {"count": 6, "mean": {"r²SCAN": 1.71, "PBEsol": 1.68, "RPBE": 1.56}, "r²SCAN's_range": [1.17, 2.24], "r²SCAN's_standard_error": 0.15, "methods'_agreement_beyond_0.05_eV": {"on_each_member's_sign": {"agree": 6, "disagree": 0}, "on_each_pair's_order": {"agree": 13, "disagree": 1, "too_close_to_tell": 1}}}}, "voids": [{"cell": 1, "solution_energy_eV": {"r²SCAN": 0.06, "PBEsol": 0.15, "RPBE": 0.06}, "barrier_eV": {"r²SCAN": 1.11, "PBEsol": 0.99, "RPBE": 1.02}, "top_over_the_element_eV": {"r²SCAN": 1.17, "PBEsol": 1.15, "RPBE": 1.08}, "end_over_start_eV": {"r²SCAN": 0.64, "PBEsol": 0.55, "RPBE": 0.62}, "log10_of_the_hop's_rate_per_s": {"100 °C": {"r²SCAN": -2.1, "PBEsol": -0.5, "RPBE": -0.9, "spread": 1.6}, "400 °C": {"r²SCAN": 4.8, "PBEsol": 5.7, "RPBE": 5.5, "spread": 0.9}}, "in_r²SCAN": {"start's_distance_from_the_void_Å": 1.2, "at_the_start": {"neighbours": {"Ni": {"count": 5, "shortest_Å": 2.56, "mean_Å": 2.63}, "Zr": {"count": 6, "shortest_Å": 2.92, "mean_Å": 3.16}}, "charge_e": 1.52, "volume_Å³": 5.9, "moment_μB": 0.0, "atoms_near": "Ni -0.01 -2.48 -0.63; Ni 2.31 0.18 -1.17; Ni -2.56 0.48 0.14; Ni -1.41 1.53 -1.72; Ni -0.02 0.23 2.70; Zr 2.37 0.28 1.68; Zr -1.85 -1.20 -2.02; Zr -1.36 2.23 1.58; Zr 0.31 -2.57 1.91; Ni -2.60 -1.99 0.35; Zr 0.58 3.10 -0.97; Ni 1.17 2.71 1.67; Zr 0.55 0.81 -3.34"}, "host_atoms_displaced_over_1_Å_at_the_start": {"Ni": 1, "Zr": 1}, "rise_in_the_cell's_pressure_on_insertion_GPa": 1.64, "estimated_change_at_a_relaxed_volume_eV": {"solution_energy": -0.1, "barrier": -0.01}, "at_the_top": {"neighbours": {"Ni": {"count": 4, "shortest_Å": 2.43, "mean_Å": 2.63}, "Zr": {"count": 7, "shortest_Å": 2.8, "mean_Å": 3.07}}, "charge_e": 1.48, "volume_Å³": 5.9, "moment_μB": 0.0, "atoms_near": "Ni -1.64 0.77 1.63; Ni -1.05 -1.93 1.21; Ni 2.04 1.46 -0.22; Zr 2.00 -0.83 -1.78; Zr -2.67 -0.19 -0.85; Zr 2.51 -0.91 1.32; Zr 1.16 1.68 2.22; Zr 0.10 1.86 -2.38; Ni -1.90 2.33 -0.47; Ni -0.26 -0.53 -3.17; Ni -0.60 -2.53 -2.00; Zr 0.83 -3.27 0.01; Zr -0.16 -1.09 3.27"}, "moving_most_across_the_top": "Ni, 2.5 Å from the guest", "at_the_end": {"neighbours": {"Ni": {"count": 5, "shortest_Å": 2.45, "mean_Å": 2.66}, "Zr": {"count": 7, "shortest_Å": 2.84, "mean_Å": 3.07}}, "charge_e": 1.5, "volume_Å³": 5.8, "moment_μB": 0.0}, "jump_Å": 2.06, "neighbours_left_behind": 5, "other_atoms_that_moved_over_1_Å": ["Ni 2.2", "Ni 2.1"], "band": [[0.0, 0.0], [0.5, 0.23], [0.6, 0.41], [1.0, 1.11], [1.5], [1.8, 0.81], [2.1, 0.69]], "other_bands'_tops_eV": ["1.22", "1.29", "1.67", "1.73", "2.03 (unfinished)"], "moved_with_spin": false, "rise_in_the_cell's_pressure_from_start_to_top_GPa": 0.05}}, {"cell": 1, "solution_energy_eV": {"r²SCAN": 0.84, "PBEsol": 0.9, "RPBE": 0.78}, "barrier_eV": {"r²SCAN": 0.68, "PBEsol": 0.75, "RPBE": 0.62}, "top_over_the_element_eV": {"r²SCAN": 1.51, "PBEsol": 1.65, "RPBE": 1.4}, "end_over_start_eV": {"r²SCAN": -0.09, "PBEsol": 0.01, "RPBE": -0.03}, "log10_of_the_hop's_rate_per_s": {"100 °C": {"r²SCAN": 3.8, "PBEsol": 2.8, "RPBE": 4.5, "spread": 1.7}, "400 °C": {"r²SCAN": 8.1, "PBEsol": 7.6, "RPBE": 8.5, "spread": 0.9}}, "in_r²SCAN": {"start's_distance_from_the_void_Å": 1.2, "at_the_start": {"neighbours": {"Ni": {"count": 5, "shortest_Å": 2.58, "mean_Å": 2.79}, "Zr": {"count": 7, "shortest_Å": 2.83, "mean_Å": 3.12}}, "charge_e": 1.44, "volume_Å³": 6.6, "moment_μB": 0.0}, "host_atoms_displaced_over_1_Å_at_the_start": {"Ni": 6, "Zr": 3}, "rise_in_the_cell's_pressure_on_insertion_GPa": 1.88, "estimated_change_at_a_relaxed_volume_eV": {"solution_energy": -0.13, "barrier": -0.03}, "at_the_top": {"neighbours": {"Ni": {"count": 4, "shortest_Å": 2.41, "mean_Å": 2.73}, "Zr": {"count": 7, "shortest_Å": 2.87, "mean_Å": 3.07}}, "charge_e": null, "moment_μB": 0.0, "atoms_near": "Ni 0.70 2.29 -0.27; Ni 0.03 1.26 2.11; Zr -2.58 -0.74 -1.00; Zr 2.67 -0.98 0.69; Zr -0.04 -2.52 1.49; Zr 1.23 -0.50 -2.64; Ni 0.54 -2.74 -1.11; Ni 2.27 1.37 1.52; Zr -1.08 2.02 -2.22; Zr -1.85 2.56 1.00; Zr -2.15 -0.15 2.52"}, "moving_most_across_the_top": "Ni, 4.8 Å from the guest", "at_the_end": {"neighbours": {"Ni": {"count": 4, "shortest_Å": 2.43, "mean_Å": 2.58}, "Zr": {"count": 7, "shortest_Å": 2.87, "mean_Å": 3.08}}, "charge_e": 1.43, "volume_Å³": 6.1, "moment_μB": 0.0}, "jump_Å": 2.5, "neighbours_left_behind": 5, "other_atoms_that_moved_over_1_Å": ["Ni 2.2", "Zr 1.7", "Ni 1.5", "Zr 1.4"], "band": [[0.0, 0.0], [0.4, 0.43], [0.9, 0.69], [1.1, 0.59], [1.1, 0.48], [1.2, 0.27], [1.1, -0.07], [1.1, -0.17], [1.6, 0.07], [2.2, -0.04], [2.5, -0.15]], "band's_warnings": ["neb_end_point"], "other_bands'_tops_eV": ["0.80", "1.11", "1.68", "1.04 (unfinished)", "1.45 (unfinished)", "2.12 (unfinished)"], "moved_with_spin": false, "rise_in_the_cell's_pressure_from_start_to_top_GPa": 0.22}}, {"cell": 2, "took_the_site_of_a_host_atom": "Ni", "solution_energy_eV": {"r²SCAN": 0.31, "PBEsol": 0.37, "RPBE": 0.36}, "barrier_eV": {"r²SCAN": 1.45, "PBEsol": 1.47, "RPBE": 1.25}, "top_over_the_element_eV": {"r²SCAN": 1.76, "PBEsol": 1.83, "RPBE": 1.61}, "end_over_start_eV": {"r²SCAN": 1.18, "PBEsol": 1.24, "RPBE": 1.06}, "log10_of_the_hop's_rate_per_s": {"100 °C": {"r²SCAN": -6.7, "PBEsol": -6.9, "RPBE": -4.0, "spread": 2.9}, "400 °C": {"r²SCAN": 2.3, "PBEsol": 2.2, "RPBE": 3.8, "spread": 1.6}}, "in_r²SCAN": {"start's_distance_from_the_void_Å": 1.7, "at_the_start": {"neighbours": {"Ni": {"count": 4, "shortest_Å": 2.51, "mean_Å": 2.69}, "Zr": {"count": 8, "shortest_Å": 2.86, "mean_Å": 3.1}}, "charge_e": 1.43, "volume_Å³": 6.4, "moment_μB": 0.0}, "host_atoms_displaced_over_1_Å_at_the_start": {"Ni": 1}, "rise_in_the_cell's_pressure_on_insertion_GPa": 1.6, "estimated_change_at_a_relaxed_volume_eV": {"solution_energy": -0.09, "barrier": -0.04}, "at_the_top": {"neighbours": {"Ni": {"count": 4, "shortest_Å": 2.51, "mean_Å": 2.7}, "Zr": {"count": 7, "shortest_Å": 2.9, "mean_Å": 3.14}}, "charge_e": 1.43, "volume_Å³": 6.7, "moment_μB": 0.0, "atoms_near": "Ni -0.46 -2.45 -0.32; Ni 2.11 -0.78 1.49; Ni -2.12 -0.57 1.69; Ni 2.70 0.76 -0.41; Zr 1.35 1.98 1.63; Zr -2.67 1.23 -0.11; Zr 2.00 -1.96 -1.26; Ni -1.42 1.83 2.14; Zr 0.13 -0.61 3.10; Zr -0.83 -0.32 -3.05; Zr 1.07 2.31 -2.02; Zr -2.90 -1.82 -0.51; Ni -1.52 2.27 -2.24"}, "moving_most_across_the_top": "Ni, 2.5 Å from the guest", "at_the_end": {"neighbours": {"Ni": {"count": 4, "shortest_Å": 2.43, "mean_Å": 2.6}, "Zr": {"count": 8, "shortest_Å": 2.85, "mean_Å": 3.11}}, "charge_e": 1.45, "volume_Å³": 6.1, "moment_μB": 0.0}, "jump_Å": 2.49, "neighbours_left_behind": 5, "other_atoms_that_moved_over_1_Å": ["Zr 1.6", "Ni 1.4", "Ni 1.3", "Ni 1.2", "Ni 1.1", "Zr 1.0"], "band": [[0.0, 0.0], [0.4, 0.47], [0.8, 0.86], [1.2, 0.83], [1.7, 0.97], [2.0, 1.17], [2.3, 1.35], [2.4, 1.3], [2.5, 1.32], [2.5, 1.06], [2.5, 1.01]], "other_bands'_tops_eV": ["1.67 (to no well)", "1.74 (unfinished)", "1.98 (unfinished)", "2.28 (unfinished)", "2.30 (unfinished)"], "moved_with_spin": false, "rise_in_the_cell's_pressure_from_start_to_top_GPa": 0.32}}, {"cell": 2, "solution_energy_eV": {"r²SCAN": 1.09, "PBEsol": 1.21, "RPBE": 1.09}, "barrier_eV": {"r²SCAN": 0.77, "PBEsol": 0.58, "RPBE": 0.59}, "top_over_the_element_eV": {"r²SCAN": 1.86, "PBEsol": 1.79, "RPBE": 1.68}, "end_over_start_eV": {"r²SCAN": 0.13, "PBEsol": 0.04, "RPBE": 0.07}, "log10_of_the_hop's_rate_per_s": {"100 °C": {"r²SCAN": 2.5, "PBEsol": 5.0, "RPBE": 4.9, "spread": 2.5}, "400 °C": {"r²SCAN": 7.4, "PBEsol": 8.8, "RPBE": 8.7, "spread": 1.4}}, "in_r²SCAN": {"start's_distance_from_the_void_Å": 1.0, "at_the_start": {"neighbours": {"Ni": {"count": 4, "shortest_Å": 2.46, "mean_Å": 2.68}, "Zr": {"count": 8, "shortest_Å": 2.74, "mean_Å": 3.07}}, "charge_e": 1.46, "volume_Å³": 5.9, "moment_μB": 0.0, "atoms_near": "Ni -2.21 -1.06 0.19; Ni -1.37 -0.42 -2.17; Zr 0.34 2.43 -1.23; Ni 0.94 -0.59 2.54; Zr 2.54 -1.23 0.40; Ni 2.51 1.20 -0.70; Zr -1.74 0.42 2.33; Zr -0.50 -2.50 1.68; Zr -0.08 -2.49 -1.79; Zr 1.52 2.06 1.74; Ni -1.57 2.56 0.88; Zr 1.78 0.00 -2.84; Zr -2.96 1.43 -1.05"}, "host_atoms_displaced_over_1_Å_at_the_start": {"Ni": 2, "Zr": 1}, "rise_in_the_cell's_pressure_on_insertion_GPa": 1.71, "estimated_change_at_a_relaxed_volume_eV": {"solution_energy": -0.11, "barrier": -0.02}, "at_the_top": {"neighbours": {"Ni": {"count": 3, "shortest_Å": 2.54, "mean_Å": 2.61}, "Zr": {"count": 6, "shortest_Å": 2.72, "mean_Å": 2.92}}, "charge_e": 1.21, "volume_Å³": 8.0, "moment_μB": 0.0, "atoms_near": "Ni -2.13 1.37 -0.19; Ni -0.91 0.63 -2.30; Zr -0.05 -1.71 2.11; Ni 1.38 0.48 2.32; Zr 0.17 2.62 -0.89; Zr 0.60 -1.52 -2.24; Zr -1.11 1.53 2.27; Zr 2.98 -0.14 0.23; Zr -2.61 -1.94 -0.63"}, "moving_most_across_the_top": "the guest", "at_the_end": {"neighbours": {"Ni": {"count": 4, "shortest_Å": 2.44, "mean_Å": 2.7}, "Zr": {"count": 6, "shortest_Å": 2.78, "mean_Å": 2.95}}, "charge_e": 1.34, "volume_Å³": 7.1, "moment_μB": 0.0}, "jump_Å": 2.34, "neighbours_left_behind": 6, "other_atoms_that_moved_over_1_Å": ["Ni 1.8", "Zr 1.6", "Ni 1.5", "Ni 1.5", "Zr 1.4", "Zr 1.2"], "band": [[0.0, 0.0], [0.1, 0.08], [0.3, 0.37], [0.6, 0.49], [0.7, 0.51], [0.7, 0.61], [0.8, 0.66], [1.2, 0.69], [1.8, 0.48], [2.3, 0.15], [2.3, 0.01]], "other_bands'_tops_eV": ["1.03", "1.24", "1.24", "0.98 (unfinished)", "1.61 (unfinished)"], "moved_with_spin": false, "rise_in_the_cell's_pressure_from_start_to_top_GPa": 0.12}}, {"cell": 3, "took_the_site_of_a_host_atom": "Ni", "solution_energy_eV": {"r²SCAN": 0.98, "PBEsol": 1.02, "RPBE": 1.02}, "barrier_eV": {"r²SCAN": 0.7, "PBEsol": 0.45, "RPBE": 0.48}, "top_over_the_element_eV": {"r²SCAN": 1.69, "PBEsol": 1.47, "RPBE": 1.5}, "end_over_start_eV": {"r²SCAN": 0.57, "PBEsol": 0.37, "RPBE": 0.42}, "log10_of_the_hop's_rate_per_s": {"100 °C": {"r²SCAN": 3.4, "PBEsol": 6.8, "RPBE": 6.4, "spread": 3.4}, "400 °C": {"r²SCAN": 7.9, "PBEsol": 9.7, "RPBE": 9.6, "spread": 1.8}}, "in_r²SCAN": {"start's_distance_from_the_void_Å": 2.2, "at_the_start": {"neighbours": {"Ni": {"count": 4, "shortest_Å": 2.57, "mean_Å": 2.65}, "Zr": {"count": 7, "shortest_Å": 2.78, "mean_Å": 3.0}}, "charge_e": null, "moment_μB": 0.0, "atoms_near": "Ni 2.53 0.28 -0.35; Ni -2.18 1.13 -1.04; Ni -0.35 -2.26 -1.39; Ni -0.88 2.42 0.76; Zr 0.10 2.03 -1.90; Zr -2.46 -1.34 0.09; Zr 1.50 -2.31 0.63; Zr -0.26 0.58 2.80; Zr 1.74 2.42 0.87; Zr 1.83 -1.08 -2.36; Zr -1.57 -0.50 -3.00"}, "host_atoms_displaced_over_1_Å_at_the_start": {"Ni": 5, "Zr": 3}, "rise_in_the_cell's_pressure_on_insertion_GPa": 1.75, "estimated_change_at_a_relaxed_volume_eV": {"solution_energy": -0.11, "barrier": 0.04}, "at_the_top": {"neighbours": {"Ni": {"count": 4, "shortest_Å": 2.59, "mean_Å": 2.81}, "Zr": {"count": 8, "shortest_Å": 2.74, "mean_Å": 3.08}}, "charge_e": 1.29, "volume_Å³": 7.5, "moment_μB": 0.0, "atoms_near": "Ni -1.82 1.07 -1.51; Zr 0.80 1.44 -2.19; Zr -2.27 -1.68 0.15; Ni 2.76 0.22 -0.67; Ni -0.54 2.80 -0.28; Zr 1.45 -2.40 0.65; Ni -0.21 -2.60 -1.32; Zr 0.21 0.07 2.96; Zr 1.92 2.20 0.79; Zr -2.83 1.26 0.98; Zr -1.30 -0.91 -3.01; Zr 2.11 -1.73 -2.30"}, "moving_most_across_the_top": "Ni, 5.1 Å from the guest", "at_the_end": {"neighbours": {"Ni": {"count": 3, "shortest_Å": 2.41, "mean_Å": 2.59}, "Zr": {"count": 7, "shortest_Å": 2.75, "mean_Å": 3.01}}, "charge_e": 1.26, "volume_Å³": 7.6, "moment_μB": 0.0}, "jump_Å": 2.16, "neighbours_left_behind": 5, "other_atoms_that_moved_over_1_Å": ["Ni 1.7", "Ni 1.2", "Zr 1.1"], "band": [[0.0, 0.0], [0.1, 0.04], [0.1, 0.12], [0.3, 0.46], [0.4, 0.68], [0.5, 0.75], [0.6, 0.66], [1.3, 0.73], [1.9, 0.65], [2.2, 0.53]], "other_bands'_tops_eV": ["1.31", "1.31", "1.28 (to no well)", "1.20 (unfinished)", "1.38 (unfinished)", "1.83 (unfinished)"], "moved_with_spin": false, "rise_in_the_cell's_pressure_from_start_to_top_GPa": -0.33}}, {"cell": 3, "took_the_site_of_a_host_atom": "Zr", "solution_energy_eV": {"r²SCAN": 0.28, "PBEsol": 0.25, "RPBE": 0.27}, "barrier_eV": {"r²SCAN": 1.96, "PBEsol": 1.93, "RPBE": 1.79}, "top_over_the_element_eV": {"r²SCAN": 2.24, "PBEsol": 2.18, "RPBE": 2.06}, "end_over_start_eV": {"r²SCAN": 0.98, "PBEsol": 0.95, "RPBE": 0.95}, "log10_of_the_hop's_rate_per_s": {"100 °C": {"r²SCAN": -13.6, "PBEsol": -13.2, "RPBE": -11.3, "spread": 2.3}, "400 °C": {"r²SCAN": -1.5, "PBEsol": -1.3, "RPBE": -0.3, "spread": 1.2}}, "in_r²SCAN": {"start's_distance_from_the_void_Å": 1.7, "at_the_start": {"neighbours": {"Ni": {"count": 5, "shortest_Å": 2.62, "mean_Å": 2.87}, "Zr": {"count": 8, "shortest_Å": 3.03, "mean_Å": 3.14}}, "charge_e": 1.49, "volume_Å³": 6.2, "moment_μB": 0.0, "atoms_near": "Ni -0.34 2.58 0.34; Ni 1.33 1.34 2.03; Ni -2.51 -0.47 -1.34; Ni 1.10 -2.70 0.75; Zr 0.52 -1.04 2.79; Zr -1.60 -2.43 0.89; Zr 2.99 -0.50 0.33; Ni 1.61 -2.12 -1.50; Zr 1.85 0.47 -2.45; Zr -1.09 1.56 -2.47; Zr -2.82 1.24 0.51; Ni -2.01 -0.24 2.47; Zr -0.54 -1.64 -2.74; Zr 2.38 2.46 -0.09"}, "host_atoms_displaced_over_1_Å_at_the_start": {"Ni": 2, "Zr": 3}, "rise_in_the_cell's_pressure_on_insertion_GPa": 1.89, "estimated_change_at_a_relaxed_volume_eV": {"solution_energy": -0.13, "barrier": 0.0}, "at_the_top": {"neighbours": {"Ni": {"count": 4, "shortest_Å": 2.6, "mean_Å": 2.81}, "Zr": {"count": 6, "shortest_Å": 2.73, "mean_Å": 3.01}}, "charge_e": null, "moment_μB": 0.0}, "moving_most_across_the_top": "the guest", "at_the_end": {"neighbours": {"Ni": {"count": 4, "shortest_Å": 2.5, "mean_Å": 2.59}, "Zr": {"count": 7, "shortest_Å": 2.84, "mean_Å": 3.05}}, "charge_e": 1.43, "volume_Å³": 6.2, "moment_μB": 0.0}, "jump_Å": 3.42, "neighbours_left_behind": 9, "other_atoms_that_moved_over_1_Å": ["Ni 2.9", "Zr 2.8", "Ni 2.6", "Zr 1.1", "Ni 1.1", "Zr 1.0"], "band": [[0.0, 0.0], [0.1, 0.18], [0.5, 0.33], [0.6, 0.64], [0.7, 1.06], [0.5, 1.18], [0.3, 0.71], [0.9, 1.46], [1.9, 2.0], [2.9, 1.34], [3.4, 0.97]], "other_bands'_tops_eV": ["2.37", "3.16", "3.21", "3.22"], "proposed_paths_that_gave_no_band": 1, "moved_with_spin": false, "rise_in_the_cell's_pressure_from_start_to_top_GPa": 0.0}}], "run_times": ["a search for paths on the learned potential PET-MAD-S 1.6 (101 atoms): 1,990 s on 16 vCPUs (Intel Xeon).", "r²SCAN relaxations and elastic bands in our DFT code, for a guest in a void, 17 runs (101 atoms): 16 to 193 s each on one H100.", "searches for saddles and their ends with a learned potential, and not DFT, 7 runs (101 atoms): 43 to 171 s each on one shared H100.", "searches for lower electronic states, and single points in r²SCAN, PBEsol and RPBE, in our DFT code, 6 runs (101 atoms): 116 to 132 s each on one H100.", "a search for paths on the learned potential PET-MAD-S 1.6, 2 runs (101 atoms): 1,823 to 2,513 s each on 4 vCPUs (AMD EPYC).", "r²SCAN relaxation of an element's crystal in our DFT code (2 atoms): 7 s on 8 vCPUs (AMD EPYC).", "PBEsol relaxation of an element's crystal in our DFT code (2 atoms): 6 s on 8 vCPUs (AMD EPYC).", "RPBE relaxation of an element's crystal in our DFT code (2 atoms): 7 s on 8 vCPUs (AMD EPYC).", "searches for lower electronic states, and single points in r²SCAN, PBEsol and RPBE, in our DFT code, 3 runs (100 atoms): 38 to 57 s each on one H200."]}